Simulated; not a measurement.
{"formula": "ZnInGaTe2Se2", "space_group": "C2", "property": "piezoelectric response", "method": {"name": "r²SCAN+rVV10, from the Berry phases and stresses of strained cells, the Born charges and the vibrations at Γ, at 0 K, with the response to a field in r²SCAN", "program": "dft", "known_error": "In our tests of r²SCAN on three crystals like wurtzite, d₃₃ was 2 to 20% from the measured one, and a soft crystal's coefficients, or those whose electrons' and atoms' parts largely cancel, can be much further off."}, "notes": ["The coefficients are the independent ones of one domain, in Voigt's notation, with x along a and y in the plane of a and b. e is for a held strain, and d for a free crystal. Both change sign in the inverted crystal.", "The values leave out spin–orbit coupling.", "The remaining notes are on the crystal's structure and ground state.", "The gap in r²SCAN+rVV10 is typically 20 to 30% too narrow, by our tests.", "With spin–orbit coupling a gap in r²SCAN+rVV10 is usually too narrow, so it needn't be nearer the real one than the gap without."], "caution": "Some of these results are doubtful; see the notes after them.", "values": {"largest_longitudinal_e_C_per_m2": 0.2, "largest_longitudinal_d_pC_per_N": 3.5, "largest_shear_d_pC_per_N": 6.6, "size_of_hydrostatic_d_pC_per_N": 0.2, "largest_longitudinal_g_mV_m_per_N": 36.6, "largest_thickness_coupling_k2_percent": 0.5, "largest_shear_thickness_coupling_k2_percent": 1.0, "largest_clamped_film_e31f_C_per_m2": 0.16, "largest_harvesting_figure_GPa": 0.28, "e_C_per_m2": {"e14": -0.04, "e16": -0.16, "e21": -0.16, "e22": -0.02, "e23": 0.15, "e25": -0.04, "e34": 0.07, "e36": -0.07}, "d_pC_per_N": {"d14": -1.2, "d16": -5.5, "d21": -2.2, "d22": -1.1, "d23": 3.5, "d25": -3.2, "d34": 2.2, "d36": -2.4}, "elastic_constants_GPa": {"C11": 78.8, "C12": 30.3, "C13": 13.3, "C22": 52.6, "C23": 31.2, "C33": 61.7, "C44": 30.9, "C55": 14.6, "C66": 28.1, "C15": -0.2, "C25": 0.1, "C35": 0.9, "C46": 0.5}}, "structure": {"cell": {"a": 8.259, "b": 11.351, "c": 5.954, "beta": 133.82}, "sites": [["Zn", "2a", 0, 0, 0], ["In", "2a", 0, 0.503, 0], ["Ga", "2b", 0, 0.7655, 0.5], ["Te", "4c", 0.2184, 0.1463, 0.4764], ["Se", "4c", 0.2372, 0.8701, 0.9943]], "relaxed_in": "r²SCAN+rVV10", "starting_structure": "a calculated one from the Open Quantum Materials Database"}, "ground_state": {"method": "r²SCAN+rVV10", "program": "dft", "energy_above_hull_meV_per_atom": 28, "magnetic_order": "none"}, "notes_on_the_results": {"notes": ["The longitudinal e is largest in size along (x, y, z) = (0.80, 0.59, 0.15), at −0.20 C/m². Of that, +0.55 comes from the electrons with the atoms held, and −0.75 from the atoms' shifts.", "A plate's most nearly longitudinal thickness vibration has a coupling k² of up to 0.5%, with the plate's normal along (x, y, z) = (0.77, 0.60, 0.18). Along it, the static permittivity with the cell held is 10.8, and the stiffness against stretching is 78 GPa. A shear thickness vibration's k² is up to 1.0%, with the normal along (x, y, z) = (0.98, 0.00, 0.20). Its motion is along (x, y, z) = (0.00, 1.00, 0.00), with an e of 0.17 C/m² in size and a stiffness at zero field of 28.4 GPa. The static permittivity along that normal is 10.8.", "In a film that its substrate holds in the plane, the transverse coefficient e₃₁,f, which is the charge on its faces for a stretch in the plane, is up to 0.16 C/m² in size, with the film's normal along b. With that normal, e₃₁,f is +0.16 C/m² for a stretch along (x, y, z) = (−0.14, 0.00, 0.99), against −0.16 for one across that. Of the +0.16, −0.54 comes from the electrons with the atoms held, and +0.70 from the atoms' shifts, to which the vibration at 203 cm⁻¹ (46% Ga and 44% Se, by kinetic energy) gives +0.38. The harvesting figure e₃₁,f²/ε is up to 0.28 GPa, with the normal along b, where the film's relative permittivity is 10.8.", "In size, the largest longitudinal d is 3.5 pC/N, along (x, y, z) = (0.76, 0.62, 0.18). The largest voltage coefficient g of a plate with electrodes on its faces, which is d over the free crystal's permittivity, both along its normal, is 36.6 mV m/N, along (x, y, z) = (0.77, 0.62, 0.18). The largest shear coefficient of any cut is 6.6 pC/N in size, with the field along b, and the shear in the plane normal to the field. The hydrostatic coefficient, which is the polarisation that an equal pressure on all sides gives, is 0.2 pC/N in size. For a field along the polar axis, in whichever sense gives the larger result, the least of the three principal strain coefficients is −2.6 pC/N.", "The electrons' and the atoms' parts largely cancel, so e and the figures that follow from it are rough."]}, "run_times": {"this_property": ["r²SCAN+rVV10 finite-difference Γ-point phonons with their ground state (7 atoms, 128 k-points): 1.7 min on 16 vCPUs (AMD EPYC).", "r²SCAN DFPT permittivity and Born charges with their ground state (7 atoms, 128 k-points, 432-point k-mesh for the density and further k-points of its own for the field's response): 72 s on 16 vCPUs (AMD EPYC).", "r²SCAN+rVV10 single point with Berry-phase polarisation, 5 runs (7 atoms, 6×6×6 k-mesh): 39 to 48 s each on 4 vCPUs (Intel Xeon), summing to 3.8 min.", "r²SCAN+rVV10 single point with Berry-phase polarisation, 4 runs (7 atoms, 6×6×6 k-mesh): 14 to 28 s each on 16 vCPUs, summing to 79 s.", "Together these used 82 vCPU-minutes."]}}